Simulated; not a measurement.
{"formula": "Li4FeW2SbO12", "space_group": "P1", "property": "electric field gradients and quadrupole couplings", "method": {"name": "r²SCAN+U (U = 2.5 eV on Fe and 3 eV on W)", "program": "dft", "known_error": "In our tests on 74 crystals, none a known magnet or with a U, 83 quadrupole couplings lay typically 10% from the measured ones, but small ones can be far off, and in four salts with nearly degenerate d orbitals Fe's Mössbauer splittings were mostly 1.6 to 3 times too large."}, "notes": ["The gradients are for atoms at rest. Vzz is the tensor's principal value of largest size. A coupling is the size of eQVzz/h, for the isotope's tabulated quadrupole moment Q (Stone, IAEA, INDC(NDS)-0833, 2021). A site's number counts its element's sites in the structure's order.", "Spin–orbit coupling is left out, which can move the gradients at and beside W and Sb. In our tests it moved some heavy elements' by next to nothing, and Bi's in Bi₂Se₃ by over half.", "We haven't compared a gradient at W1 and W2 with measurement, so the known error doesn't cover it.", "The gradients are those of the magnetic state, whose order, uneven filling of the orbitals or slight distortion can give a site a gradient or an asymmetry that the structure's symmetry forbids. Where it makes a site's atoms differ, the largest is given. An NQR line leaves out the hyperfine field of that order, which would split it.", "The remaining notes are on the crystal's structure and ground state.", "In our tests on oxides, the gap in r²SCAN with a U missed measured ones by 0.5 eV on average, and was about as often too wide as too narrow.", "r²SCAN+U can choose the wrong magnetic order, or give one to a crystal that really has none."], "caution": "Some of these results are doubtful; see the notes after them.", "values": {"sites": {"Li1": {"Vzz_1e21_V_per_m2": 0.103, "asymmetry": 0.87, "isotope": "7Li", "quadrupole_coupling_size_MHz": 0.099, "highest_NQR_line_MHz": 0.056}, "Li2": {"Vzz_1e21_V_per_m2": 0.078, "asymmetry": 0.33, "isotope": "7Li", "quadrupole_coupling_size_MHz": 0.076, "highest_NQR_line_MHz": 0.039}, "Li3": {"Vzz_1e21_V_per_m2": 0.23, "asymmetry": 0.19, "isotope": "7Li", "quadrupole_coupling_size_MHz": 0.222, "highest_NQR_line_MHz": 0.112}, "Li4": {"Vzz_1e21_V_per_m2": 0.112, "asymmetry": 0.62, "isotope": "7Li", "quadrupole_coupling_size_MHz": 0.108, "highest_NQR_line_MHz": 0.058}, "Fe": {"Vzz_1e21_V_per_m2": 2.29, "asymmetry": 0.41}, "W1": {"Vzz_1e21_V_per_m2": -34.3, "asymmetry": 0.2}, "W2": {"Vzz_1e21_V_per_m2": 32.8, "asymmetry": 0.27}, "Sb": {"Vzz_1e21_V_per_m2": -2.78, "asymmetry": 0.35, "Vzz_axis": "towards a neighbouring O", "isotope": "121Sb", "quadrupole_coupling_size_MHz": 36.5, "highest_NQR_line_MHz": 10.7}, "O1": {"Vzz_1e21_V_per_m2": 3.52, "asymmetry": 0.28, "isotope": "17O", "quadrupole_coupling_size_MHz": 2.18, "highest_NQR_line_MHz": 0.645}, "O2": {"Vzz_1e21_V_per_m2": 9.73, "asymmetry": 0.16, "isotope": "17O", "quadrupole_coupling_size_MHz": 6.02, "highest_NQR_line_MHz": 1.8}, "O3": {"Vzz_1e21_V_per_m2": 3.79, "asymmetry": 0.47, "isotope": "17O", "quadrupole_coupling_size_MHz": 2.35, "highest_NQR_line_MHz": 0.677}, "O4": {"Vzz_1e21_V_per_m2": 3.43, "asymmetry": 0.35, "isotope": "17O", "quadrupole_coupling_size_MHz": 2.12, "highest_NQR_line_MHz": 0.622}, "O5": {"Vzz_1e21_V_per_m2": 8.57, "asymmetry": 0.3, "isotope": "17O", "quadrupole_coupling_size_MHz": 5.31, "highest_NQR_line_MHz": 1.56}, "O6": {"Vzz_1e21_V_per_m2": 8.81, "asymmetry": 0.21, "isotope": "17O", "quadrupole_coupling_size_MHz": 5.46, "highest_NQR_line_MHz": 1.62}, "O7": {"Vzz_1e21_V_per_m2": 10.3, "asymmetry": 0.23, "isotope": "17O", "quadrupole_coupling_size_MHz": 6.38, "highest_NQR_line_MHz": 1.89}, "O8": {"Vzz_1e21_V_per_m2": 3.61, "asymmetry": 0.58, "isotope": "17O", "quadrupole_coupling_size_MHz": 2.23, "highest_NQR_line_MHz": 0.633}, "O9": {"Vzz_1e21_V_per_m2": 9.8, "asymmetry": 0.31, "isotope": "17O", "quadrupole_coupling_size_MHz": 6.07, "highest_NQR_line_MHz": 1.79}, "O10": {"Vzz_1e21_V_per_m2": -2.51, "asymmetry": 0.87, "isotope": "17O", "quadrupole_coupling_size_MHz": 1.56, "highest_NQR_line_MHz": 0.42}, "O11": {"Vzz_1e21_V_per_m2": 7.75, "asymmetry": 0.34, "isotope": "17O", "quadrupole_coupling_size_MHz": 4.8, "highest_NQR_line_MHz": 1.41}, "O12": {"Vzz_1e21_V_per_m2": 3.15, "asymmetry": 0.84, "isotope": "17O", "quadrupole_coupling_size_MHz": 1.95, "highest_NQR_line_MHz": 0.53}}}, "structure": {"cell": {"a": 5.079, "b": 5.379, "c": 7.397, "alpha": 85.66, "beta": 89.96, "gamma": 89.91}, "sites": [["Li", "1a", 0, 0, 0], ["Li", "1a", 0.0065, 0.0018, 0.5267], ["Li", "1a", 0.5014, 0.3546, 0.9398], ["Li", "1a", 0.508, 0.4728, 0.5271], ["Fe", "1a", 0.0034, 0.4243, 0.728], ["W", "1a", 0.0099, 0.4199, 0.2268], ["W", "1a", 0.5009, 0.9072, 0.7297], ["Sb", "1a", 0.5077, 0.9124, 0.2308], ["O", "1a", 0.1247, 0.3923, 0.9845], ["O", "1a", 0.1883, 0.0954, 0.2888], ["O", "1a", 0.2029, 0.7246, 0.6578], ["O", "1a", 0.3152, 0.2051, 0.6652], ["O", "1a", 0.3195, 0.5902, 0.2898], ["O", "1a", 0.3771, 0.911, 0.9769], ["O", "1a", 0.6394, 0.8947, 0.4777], ["O", "1a", 0.674, 0.5943, 0.7771], ["O", "1a", 0.7061, 0.2131, 0.1497], ["O", "1a", 0.805, 0.087, 0.7789], ["O", "1a", 0.8224, 0.7159, 0.1572], ["O", "1a", 0.8798, 0.3923, 0.4606]], "relaxed_in": "r²SCAN+U (U = 2.5 eV on Fe and 3 eV on W)", "starting_structure": "a calculated one from the Alexandria database"}, "ground_state": {"method": "r²SCAN+U", "program": "dft", "energy_above_hull_meV_per_atom": 42, "magnetic_order": "antiferromagnetic"}, "notes_on_the_results": {"notes": ["By Löwdin's projections, Sb's p orbital along the axis of Vzz holds 0.58 electrons, and the two across it 0.58 each on average. These counts move charge from anions to cations, so they compare only between sites with like neighbours, and to about 0.03 electron. In our tests an imbalance of under 0.2 electron followed the gradient poorly.", "Where the asymmetry is near 1, Vzz's sign and axis say little."]}, "run_times": {"this_property": ["r²SCAN+U single point with electric field gradients (40 atoms, 96 k-points, spin-polarised): 3.4 min on 16 vCPUs (Intel Xeon).", "r²SCAN+U single point (40 atoms, 96 k-points, spin-polarised): 4.1 min on 16 vCPUs (Intel Xeon).", "Together these used 2.0 vCPU-hours."]}}